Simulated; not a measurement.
{"formula": "RbMgTiBr6", "space_group": "C2/c", "property": "a calculation that gave no result", "of": {"calculation": "magnetocrystalline anisotropy", "settings": {"functional": "r2SCAN", "self-consistent": false}}, "method": {"name": "magnetocrystalline anisotropy, for the crystal as relaxed in r²SCAN+U+rVV10 (U = 1.4 eV on Ti)", "program": "dft"}, "notes": ["The remaining notes are on the crystal's structure and ground state.", "The crystal's structure is within 0.1 Å of space group P-31c.", "In our tests on five chlorides and bromides, the gap in r²SCAN with a U was up to 1.5 eV too narrow.", "r²SCAN+U+rVV10 can choose the wrong magnetic order, or give one to a crystal that really has none.", "A U can give moments to a compound with one d electron that really has none, as it does the metal SrVO₃, and VO₂, whose ions really pair.", "With a U, an order of the d orbitals can distort a crystal far more than it really does."], "caution": "The crystal's structure or ground state is in some doubt; see the notes after the results.", "structure": {"cell": {"a": 6.815, "b": 11.763, "c": 15.011, "beta": 90.28}, "sites": [["Rb", "4a", 0, 0, 0], ["Mg", "4e", 0, 0.3299, 0.25], ["Ti", "4e", 0, 0.6664, 0.25], ["Br", "8f", 0.132, 0.4979, 0.8494], ["Br", "8f", 0.1786, 0.1866, 0.8498], ["Br", "8f", 0.1908, 0.1833, 0.3517]], "relaxed_in": "r²SCAN+U+rVV10 (U = 1.4 eV on Ti)", "starting_structure": "a calculated one from the Alexandria database"}, "ground_state": {"method": "r²SCAN+U+rVV10", "program": "dft", "energy_above_hull_meV_per_atom": 33, "magnetic_order": "ferromagnetic", "kind_of_order_is_decided_in_this_method": false}, "notes_on_the_results": {"notes": ["The anisotropy is not settled, since second variation couldn't be solved, and self-consistent runs alone aren't made for an order of so low a symmetry. The finest k-mesh has 30 points, with a smearing of 0.05 eV.", "The remaining notes are on the crystal's structure and ground state.", "The crystal's relaxation began in space group P-31c with 18 atoms in the primitive cell, and didn't keep that symmetry.", "The magnetic order is undecided, since the lowest states are too close to rank with confidence."]}, "run_times": {"this_calculation": ["r²SCAN single point with force-theorem magnetic anisotropy, stopped by an error (18 atoms, 24 k-points, spin-polarised): 90 s on 16 vCPUs (Intel Xeon).", "r²SCAN single point, 2 runs (18 atoms, spin-polarised): 13 s (24 k-points) and 31 s (30 k-points) on 16 vCPUs.", "pymatgen, Ewald sums of magnetic dipoles: 1 s on 4 vCPUs (Intel Xeon).", "Together these used 36 vCPU-minutes."]}}